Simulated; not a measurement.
{"formula": "Nb2V3B6", "space_group": "Cmmm", "property": "orbital make-up of the electronic states", "method": {"name": "r²SCAN, with Löwdin's projections of the states", "program": "our DFT code", "known_error": "In our tests on 61 crystals, our DFT code and VASP agreed within 0.05 eV on a centre and 1 point on a share nine times in ten, but another choice of orbitals often changes a share by 10 to 60% of itself, and typically moves a centre by 0.1 eV, or by 0.3 for an early metal's d and 0.7 for a metal's p."}, "notes": ["Our DFT code projects the states on free atoms' orbitals, made orthogonal by Löwdin's method, and our own script averages over energy, so counts and shares are approximate.", "A shell's centre is the mean energy of the middle 80% of its filled states, over all its element's atoms, and its marks are the means around their 10% and 90% points. Its count includes its share of the bonds, so a formally empty shell has one too.", "Energies are from the Fermi level, and states are counted down to −17 eV. A shell may have gaps between its marks, so its centre is a mean and needn't be a level. Weight in a distant band can pull a mark far out, and the centre too.", "Densities of states are of both spins, and are converged to about 5%, except beside narrow peaks and in dips. Those at the Fermi level are averaged over about 0.1 eV, so beside a steep edge they take in its tail.", "The rest of the states lies in shells that aren't named, such as most elements' outer s, or in no orbital, as between the atoms. Most metals' empty p shells aren't projected on, so their neighbours' counts and shares take in part of that weight."], "values": {"filled_shells": {"Nb 4d": {"electrons_per_atom": 4.2, "centre_eV": -3.45, "lower_mark_eV": -7.7, "upper_mark_eV": -1.1}, "V 3d": {"electrons_per_atom": 3.9, "centre_eV": -2.6, "lower_mark_eV": -6.2, "upper_mark_eV": -0.6}, "B 2p": {"electrons_per_atom": 2.5, "centre_eV": -5.05, "lower_mark_eV": -9.6, "upper_mark_eV": -2.4}}, "states_at_the_fermi_level_per_eV_per_atom": 0.33, "mean_states_per_eV_per_atom_in_ranges_from_the_fermi_level": {"−1.5 to 0 eV": 0.3, "−0.3 to 0 eV": 0.31, "0 to 0.3 eV": 0.39, "0 to 1.5 eV": 0.53}, "shares_at_the_fermi_level_percent": {"V 3d": 68, "Nb 4d": 21, "B 2p": 9, "the rest": 2}, "states_at_the_fermi_level_per_eV_per_atom_of_its_element": {"Nb 4d": 0.39, "V 3d": 0.83, "B 2p": 0.053}}, "structure": {"cell": {"a": 3.042, "b": 21.964, "c": 3.157}, "sites": [["Nb", "4i", 0, 0.3827, 0], ["V", "2a", 0, 0, 0], ["V", "4j", 0, 0.1972, 0.5], ["B", "4i", 0, 0.2727, 0], ["B", "4j", 0, 0.0809, 0.5], ["B", "4j", 0, 0.461, 0.5]], "relaxed_in": "r²SCAN", "starting_structure": "a calculated one from the Open Quantum Materials Database"}, "ground_state": {"method": "r²SCAN", "program": "our DFT code", "energy_above_hull_meV_per_atom": 67, "magnetic_order": "none"}, "notes_on_the_results": {"notes": ["Within 1.5 eV of the Fermi level the density of states, per eV and atom and averaged over about 0.1 eV, is highest (0.70) at the upper end of that range. Within 1.5 eV of the Fermi level it is lowest (0.17) at −0.55 eV."]}, "run_times": {"this_property": ["Our DFT code, r²SCAN single point with density of states (11 atoms, 1,584 k-points, 10,164-point k-mesh for the density of states): 68 s on 16 vCPUs (Intel Xeon)."]}}